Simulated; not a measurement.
{"formula": "BaSrAs2", "space_group": "P-62m", "property": "refractive index and optical absorption", "method": {"name": "r²SCAN+rVV10 by independent particles, moved to HSE06's gap, without excitons, local fields, phonons or spin–orbit coupling", "program": "dft", "known_error": "In our tests on 54 crystals with direct gaps over 1.2 eV, it missed the refractive index measured below the gap by 3% on average, while Abbe numbers were about a quarter too high, and absorption near the edge was often only half the measured."}, "notes": ["Local fields, which are strong in a molecule or a molecular ion, would lower the index most along its bonds, and can halve the birefringence."], "caution": "Some of these results are doubtful; see the notes after them.", "structure": {"cell": {"a": 8.555, "c": 6.297}, "sites": [["Ba", "3f", 0.3098, 0, 0], ["Sr", "3g", 0.6481, 0, 0.5], ["As", "2e", 0, 0, 0.3056], ["As", "4h", "1/3", "2/3", 0.2092]], "relaxed_in": "r²SCAN+rVV10", "starting_structure": "a calculated one from the Open Quantum Materials Database"}, "values": {"refractive_index_at_long_wavelengths": 2.77, "electronic_permittivity": 7.66, "refractive_index_at_589_nm": 3.53, "refractive_index_at_589_nm_by_polarisation": {"across c": 2.89, "along c": 4.56}, "birefringence_at_long_wavelengths": 0.641, "birefringence_at_589_nm": 1.668, "abbe_number": null, "onset_of_direct_absorption_at_1_per_μm_eV": 1.72, "onset_above_band_gap_eV": 1.06, "onset_of_direct_absorption_at_10_per_μm_eV": 2.12, "direct_absorption_at_589_nm_per_μm": 8.8, "efficiency_of_an_ideal_solar_cell_0.5_μm_thick_by_direct_absorption_percent": 8.4}, "ground_state": {"method": "r²SCAN+rVV10", "program": "dft", "energy_above_hull_meV_per_atom": 41, "magnetic_order": "none"}, "notes_on_the_results": {"notes": ["Every transition is moved up by 0.42 eV, which makes the least direct gap 1.20 eV, as in HSE06. The band gap in HSE06 is 0.66 eV, and without phonons nothing is absorbed between the two.", "The transition across r²SCAN+rVV10's least direct gap, at A, is forbidden or nearly so: its Kane energy 2|p|²/m is under 0.01 eV. The first transition at that point whose mean Kane energy is 1 eV or more lies 1.22 eV higher.", "Direct absorption that is under 1 per μm, but can still matter in a thick piece, begins at the least direct gap of 1.20 eV.", "Some polarisation reaches 1 per μm at 1.68 eV, and at 1.84 eV all of them do, a spread of 0.16 eV. By axis, it is first reached at 1.84 eV across c and 1.68 eV along c.", "Up to 8 eV, the mean ε₂, smoothed, has peaks of 9.0 at 3.0 eV, 9.0 at 3.7 eV and 12 at 5.0 eV.", "Light of 589 nm lies above the direct gap, so the index there is the real part of a complex one, which we haven't tested and which can change fast with the wavelength. The mean index rises by 0.1687 from 656 to 486 nm, for an Abbe number of 15.1, which doesn't count, since the crystal absorbs at or near those wavelengths.", "Sunlight (AM1.5G) offers 61.1 mA/cm² above the band gap of 0.66 eV, of which a film 500 nm thick on a mirror, with no reflection at its front, absorbs 25.3 by direct transitions. With only the radiative loss of a perfect absorber with that gap, a film's efficiency would be 8.4%. With so indirect a gap a real film also absorbs with a phonon's help, as silicon does, and could be far more efficient.", "Spin–orbit coupling, which is left out, narrows the band gap by 0.08 eV, and may move the onsets by as much.", "The onsets share the error of HSE06's gap. In our tests on 27 semiconductors to which it gave under 1 eV, HSE06 missed the measured gap by 0.2 eV on average.", "The remaining notes are on the crystal's structure and ground state.", "Another structure of this formula, one from OQMD in space group P-62m too but with its atoms arranged differently, lies 38 meV per atom below the crystal.", "In r²SCAN+rVV10, a gap as narrow as this crystal's is often half the real one, or less."]}, "run_times": {"this_property": ["HSE06 single point with band energies (12 atoms, 80 k-points, bands at 4 k-points): 66 s on 16 vCPUs (AMD EPYC).", "r²SCAN+rVV10 single point with independent-particle optics, 2 runs (12 atoms, 96 k-points): 71 s (1 k-point for the optics, 51 empty bands) and 16 min (99 empty bands) on 4 vCPUs (AMD EPYC).", "Together these used 86 vCPU-minutes."]}}